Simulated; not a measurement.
{"formula": "Ca2YAgTe4", "space_group": "P2/m", "property": "relaxed structure and formation energy", "method": {"name": "r²SCAN+rVV10", "program": "dft"}, "notes": ["A learned potential took the relaxation's first steps, and DFT finished it. No distortion of lower symmetry was looked for, except any that an order of spins or orbitals brings, so the crystal may be unstable against one.", "The values with spin–orbit coupling rest on a further run, with no atom moved. All the others leave it out.", "The hull is built from a list of measured and predicted phases of these elements, in the same method. Most of those were relaxed by a learned potential and then loosely by DFT, which in a few left the potential's cell as it was.", "In our tests the cohesive energies of 22 transition metals missed by 0.4 eV per atom on average, and a compound carries its elements' errors in proportion.", "A label such as Ca1 counts that element's sites, in the structure's order.", "The formation energy is relative to fcc Ag, fcc Ca, hcp Y (ferromagnetic in r²SCAN+rVV10, unlike the real metal; the moments lower that metal by about 40 meV per Y atom) and trigonal Te.", "Our list of phases has no other structure of this formula, so none was compared.", "r²SCAN+rVV10 puts Cu's and Ag's filled d levels too high, so such a compound's gap is typically 0.6 to 1.1 eV too narrow, and can close."], "values": {"formation_energy_eV_per_atom": -1.443, "energy_above_hull_meV_per_atom": 62, "cohesive_energy_eV_per_atom": 4.19, "band_gap_eV": 0.71, "gap_is_direct": false, "least_direct_gap_eV": 1.12, "density_g_per_cm3": 5.39, "volume_Å3_per_atom": 30.34, "magnetic_order": "none", "formation_energy_with_spin_orbit_eV_per_atom": -1.434, "band_gap_with_spin_orbit_eV": 0.64, "least_direct_gap_with_spin_orbit_eV": 0.88, "dimensions_of_bonding": 3, "is_polar": false, "nearest_neighbours_Å": {"Ag–Te": 3.06, "Y–Te": 3.07, "Ca–Te": 3.13}, "neighbours": {"Ag": "6 Te (4 at 3.06 and 2 at 3.11 Å) [AgTe₆ octahedron]", "Ca1": "6 Te (4 at 3.15 and 2 at 3.17 Å) [CaTe₆ octahedron]", "Ca2": "6 Te (2 at 3.13 and 4 at 3.17 Å) [CaTe₆ octahedron]", "Y": "6 Te (2 at 3.07 and 4 at 3.08 Å) [YTe₆ octahedron]", "Te1": "2 Y at 3.08 Å, 1 Ag at 3.11 Å and 3 Ca (1 at 3.13 and 2 at 3.15 Å)", "Te2": "2 Ag at 3.06 Å, 1 Y at 3.07 Å and 3 Ca at 3.17 Å"}, "lowest_mixture_of_other_formulas": [{"formula": "CaTe", "space_group": "Fm-3m", "share_of_atoms": 0.5, "formation_energy_eV_per_atom": -1.927, "structure_is_from": "the Materials Project"}, {"formula": "Y2Te3", "space_group": "Fddd", "share_of_atoms": 0.312, "formation_energy_eV_per_atom": -1.685, "structure_is_from": "the Materials Project"}, {"formula": "Ag2Te", "space_group": "P2_1/c", "share_of_atoms": 0.188, "formation_energy_eV_per_atom": -0.081, "structure_is_from": "the Materials Project"}], "energy_above_that_mixture_meV_per_atom": 62}, "structure": {"cell": {"a": 7.625, "b": 4.421, "c": 7.646, "beta": 109.69}, "sites": [["Ag", "1a", 0, 0, 0], ["Ca", "1e", 0.5, 0.5, 0], ["Ca", "1g", 0.5, 0, 0.5], ["Y", "1f", 0, 0.5, 0.5], ["Te", "2m", 0.2437, 0, 0.7455], ["Te", "2n", 0.2371, 0.5, 0.2452]], "relaxed_in": "r²SCAN+rVV10", "before_relaxation": {"source": "a calculated one from the Alexandria database", "space_group": "P2/m", "cell": {"a": 7.68, "b": 4.451, "c": 7.732, "beta": 109.85}, "sites": [["Ag", "1a", 0, 0, 0], ["Ca", "1e", 0.5, 0.5, 0], ["Ca", "1g", 0.5, 0, 0.5], ["Y", "1f", 0, 0.5, 0.5], ["Te", "2m", 0.2443, 0, 0.7439], ["Te", "2n", 0.235, 0.5, 0.2446]]}}, "notes_on_the_results": {"notes": ["Through its 6 Te, Ag shares edges with 2 Ag, 6 Ca and 4 Y, and corners with 6 Ca. Through its 6 Te, Ca1 shares edges with 4 Ag, 6 Ca and 2 Y, and corners with 6 Y. Through its 6 Te, Ca2 shares edges with 2 Ag, 6 Ca and 4 Y, and corners with 6 Ag. Through its 6 Te, Y shares edges with 4 Ag, 6 Ca and 2 Y, and corners with 6 Ca.", "No moments survive from a start with parallel spins.", "The band gap is indirect, from the zone-boundary point k = (0, 0, 0.5) to Γ. The least direct gap lies at a point near k = (0.04, 0, −0.15). Here k is in the reciprocal axes of the conventional cell."], "on_the_method": {"known_error": "On compounds with a large volume per atom in our tests, it missed measured formation enthalpies by 0.06 eV per atom and volumes by 1.7% on average. Its competing phases and elements may have used any of our builds. Put on one zero, their energies agreed within 0.13 meV per atom in nine of ten, but about one magnetic run in fifty ended in another state."}}, "run_times": {"relaxation_and_ground_state": ["The learned potential PET-MAD, first guess at the structure, which DFT may not use (8 atoms): 15 s on 4 vCPUs (AMD EPYC).", "r²SCAN+rVV10 single point, 4 runs (8 atoms): from 10 s (54 k-points) to 18 s (192 k-points) on 4 vCPUs (AMD EPYC), summing to 55 s.", "r²SCAN+rVV10 relaxation (8 atoms, 80 k-points, 5 steps): 11 s on 16 vCPUs (AMD EPYC).", "r²SCAN+rVV10 single point with band energies (8 atoms, 96 k-points, bands at 135 k-points): 14 s on 16 vCPUs (AMD EPYC).", "r²SCAN+rVV10 single point with band energies, 2 runs (8 atoms, 96 k-points): 15 s (bands at 11 k-points) and 16 s (bands at 27 k-points) on 4 vCPUs (AMD EPYC).", "r²SCAN+rVV10+SOC single point with band energies (8 atoms, 54 k-points, bands at 14 k-points): 9 s on 16 vCPUs (AMD EPYC).", "Together these used 16 vCPU-minutes."]}}